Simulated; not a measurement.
{"material": "amorphous Ge₄₅Si₁₂Se₂₅Te₁₈", "family": "infrared chalcogenide glasses", "design": {"base": "Ge", "second": "Se", "second_percent": 25, "third": "Si", "third_percent": 12, "fourth": "Te", "fourth_percent": 18}, "nominal_atomic_percent": {"Ge": 45.0, "Se": 25.0, "Si": 12.0, "Te": 18.0}, "method": "One cell of this glass, which learned potentials quenched from the melt and DFT then relaxed. One cell's values scatter about the glass's. The melts were cooled under a load, which was chosen to bring six trial glasses near their measured densities. So fast a quench leaves more disorder than a real glass has, and the composition may really crystallise or unmix. VASP then calculated the cells in r²SCAN+rVV10 at one k-point, without spin. A cell counts as relaxed if no force is over 0.15 eV/Å. A learned potential proposes how the ions follow a strain or a field, and directions in which it slides are pinned. That can leave one cell's modulus a fifth too high. The moduli are Voigt's averages, an upper bound. Neighbours are counted within 0.4 Å of the sum of their covalent radii but not across four-membered rings, and their means are over the atoms. The mean bond length averages each kind of bond's median. The formation energy is from the elements' crystals and molecules, whose runs had their own cutoff and k-meshes, with no correction. The electrons' responses are plain r²SCAN's. The spectrum is of independent electrons on a finer mesh, with the empty bands raised by HSE06's shift. Tauc's line is fitted where α is 100,000 to 400,000 per cm. The index is at 1550 nm, from that spectrum alone. The index leaves out the defects' absorption, below the Tauc gap or under 0.25 eV in r²SCAN. A nearly gapless cell's index can be a fifth from the others'.", "check_against_measurements": {"summary": "Against measurements on chalcogenide films and glasses, this method's mean error, and its root-mean-square error in a change, were: density 3% low and 4% (32 cases, and 1 with no value); Young's modulus 14% low and 20% (32 cases); index 7% high and 11% (18 cases); dielectric constant κ 4% high and 24% (8 cases, and 2 with no value); Tauc gap 22% low and 29% (27 cases). Over amorphous materials of all sorts, they were 1% high and 2% for 50 bond lengths, and 1% high and 13% for 53 coordination numbers. Between like materials the Tauc gap did no better than predicting no change. There were too few cases to judge dielectric constant κ. No formation energy or thermal conductivity was compared.", "properties": {"density": {"bar": "met", "least_change_taken_as_resolved": "10%"}, "Young's modulus": {"bar": "missed, with an error in a change of 20%, against a bar of 13% and 44% for predicting no change", "least_change_taken_as_resolved": "22%"}, "refractive index": {"bar": "missed, with an error in a change of 11%, against a bar of 3.5% and 22% for predicting no change", "least_change_taken_as_resolved": "13%"}, "mean bond length": {"bar": "missed, with an error in a change of 2.7% among films, against a bar of 2% and 22% for predicting no change", "least_change_taken_as_resolved": "4%"}, "mean coordination number": {"bar": "missed, with an error in a change of 13% (15% among films), against a bar of 10% and 69% for predicting no change", "least_change_taken_as_resolved": "17%"}}, "failed": {"Tauc gap, between like materials": "an error in a change of 29%, against a bar of 9% and 24% for predicting no change"}}, "atoms_in_the_cell": {"Ge": 45, "Se": 25, "Si": 12, "Te": 18}, "density_g_per_cm3": 4.74, "youngs_modulus_gpa": 39.616, "mean_coordination": 3.16, "mean_bond_length_angstrom": 2.496, "formation_energy_ev_per_atom": -0.039, "static_dielectric_constant": 18.731, "refractive_index": 3.758, "tauc_gap_ev": 0.855, "bulk_modulus_gpa": 27.16, "shear_modulus_gpa": 15.76, "electronic_dielectric_constant": 11.907, "hse06_gap_between_levels_at_gamma_ev": 0.915, "failures": [], "structure_from_the_learned_potential": {"cubic_cell_side_angstrom": 14.127, "positions_angstrom": {"Ge": [[10.847, 3.339, 4.017], [12.072, 12.275, 5.55], [9.233, 2.552, 8.965], [1.124, 6.173, 10.247], [13.547, 1.928, 7.184], [13.083, 8.223, 7.442], [8.491, 7.722, 5.937], [8.867, 4.294, 12.883], [6.899, 11.202, 5.032], [11.083, 12.324, 8.052], [6.823, 4.844, 4.201], [1.269, 1.175, 8.658], [3.002, 9.506, 7.125], [9.243, 8.37, 8.189], [1.228, 3.019, 12.399], [4.465, 7.96, 5.87], [5.74, 2.439, 11.513], [6.322, 13.219, 10.413], [3.487, 11.439, 12.909], [11.515, 4.567, 6.069], [8.352, 3.453, 1.062], [11.934, 14.034, 1.284], [9.021, 4.687, 3.058], [3.953, 11.849, 7.242], [11.901, 10.233, 4.104], [3.196, 2.789, 8.418], [12.195, 6.842, 5.558], [10.495, 8.151, 4.414], [0.674, 9.749, 6.419], [6.907, 1.363, 9.576], [11.363, 6.414, 11.092], [10.364, 1.004, 4.646], [7.615, 5.447, 6.447], [5.902, 3.238, 1.204], [7.894, 12.585, 12.2], [10.295, 3.035, 11.233], [4.979, 1.475, 13.759], [8.42, 0.795, 12.891], [0.017, 1.392, 4.832], [0.004, 12.013, 6.932], [10.334, 6.656, 2.346], [1.907, 13.021, 0.167], [7.95, 0.136, 3.927], [12.453, 14.009, 3.849], [1.991, 13.443, 7.206]], "Se": [[2.881, 4.619, 6.865], [11.122, 9.673, 7.54], [1.667, 10.342, 11.555], [6.735, 4.572, 11.887], [11.303, 10.965, 1.865], [13.576, 12.736, 13.726], [12.826, 2.133, 0.582], [13.302, 12.191, 9.146], [2.29, 0.715, 5.272], [6.059, 9.734, 9.502], [2.449, 9.073, 0.948], [8.42, 11.868, 3.37], [9.52, 7.967, 0.498], [7.657, 7.815, 11.771], [13.09, 8.846, 13.622], [6.728, 8.446, 2.81], [1.756, 12.527, 2.535], [12.366, 4.278, 11.246], [13.377, 4.237, 7.514], [10.658, 0.809, 11.96], [9.752, 6.17, 9.172], [1.696, 6.615, 12.615], [12.143, 5.546, 1.18], [3.504, 6.954, 3.951], [6.272, 5.632, 8.451]], "Si": [[6.051, 11.834, 8.541], [12.566, 3.586, 2.322], [0.997, 10.41, 2.152], [0.076, 9.421, 4.11], [5.519, 6.51, 3.004], [9.558, 4.482, 7.497], [13.268, 10.733, 0.754], [6.601, 8.838, 5.069], [4.273, 6.28, 7.594], [8.231, 9.358, 10.166], [9.463, 6.688, 12.749], [1.216, 8.775, 13.124]], "Te": [[5.316, 1.523, 7.516], [6.714, 11.134, 13.95], [13.257, 8.092, 10.11], [9.112, 0.949, 1.483], [0.631, 3.592, 3.595], [3.84, 13.506, 11.086], [0.146, 6.908, 4.022], [5.458, 2.703, 3.718], [5.089, 5.695, 0.696], [3.152, 7.858, 9.315], [10.98, 1.058, 7.482], [3.484, 3.79, 10.83], [2.422, 1.585, 0.375], [4.54, 12.184, 4.713], [5.423, 13.321, 0.976], [8.041, 12.271, 7.092], [0.319, 0.918, 11.03], [9.762, 11.176, 11.002]]}}, "structure_relaxed_by_dft": {"cubic_cell_side_angstrom": 14.026, "positions_angstrom": {"Ge": [[10.771, 3.344, 3.945], [11.55, 12.252, 5.57], [9.169, 2.595, 8.957], [1.096, 6.107, 10.147], [13.357, 1.951, 7.187], [12.903, 8.262, 7.416], [8.401, 7.697, 5.833], [8.881, 4.253, 12.837], [6.84, 11.197, 5.015], [10.876, 12.083, 8.879], [6.745, 4.865, 4.079], [1.239, 1.243, 8.628], [2.896, 9.494, 7.029], [9.091, 8.366, 8.093], [1.413, 3.002, 12.451], [4.343, 7.953, 5.692], [5.758, 2.515, 11.542], [6.512, 13.235, 10.311], [3.656, 11.246, 12.982], [11.395, 4.576, 5.989], [8.135, 3.418, 1.03], [11.822, 13.968, 1.2], [8.936, 4.656, 2.968], [3.865, 11.813, 7.301], [11.715, 10.25, 4.03], [3.21, 2.785, 8.284], [12.029, 6.853, 5.541], [10.381, 8.146, 4.319], [0.553, 9.84, 6.385], [6.832, 1.541, 9.476], [11.33, 6.36, 10.94], [10.274, 0.996, 4.53], [7.554, 5.412, 6.327], [5.65, 3.166, 0.931], [7.922, 12.399, 12.177], [10.276, 2.982, 11.203], [5.137, 0.845, 13.551], [8.41, 0.723, 12.805], [13.971, 1.352, 4.83], [13.723, 12.055, 6.982], [10.249, 6.604, 2.311], [1.888, 12.825, 0.083], [7.809, 0.219, 3.922], [12.354, 13.855, 3.767], [1.817, 13.323, 7.252]], "Se": [[2.843, 4.562, 6.657], [10.961, 9.751, 7.538], [1.759, 10.167, 11.372], [6.934, 4.61, 11.53], [11.148, 10.925, 1.757], [13.474, 12.581, 13.502], [12.569, 2.25, 0.464], [13.246, 11.985, 9.364], [2.223, 0.644, 5.28], [5.99, 9.737, 9.639], [2.424, 9.012, 0.925], [8.38, 11.857, 3.369], [9.532, 7.958, 0.449], [7.611, 7.706, 11.695], [12.992, 8.747, 13.464], [6.74, 8.532, 2.746], [1.671, 12.449, 2.496], [12.355, 4.225, 11.07], [13.265, 4.287, 7.413], [10.66, 0.696, 11.804], [9.616, 6.156, 9.088], [1.665, 6.514, 12.51], [12.188, 5.649, 1.247], [3.51, 6.954, 3.693], [6.189, 5.704, 8.295]], "Si": [[6.011, 11.776, 8.544], [12.495, 3.605, 2.277], [0.95, 10.329, 2.126], [14.017, 9.398, 4.081], [5.572, 6.566, 2.823], [9.479, 4.478, 7.443], [13.143, 10.645, 0.7], [6.509, 8.848, 5.003], [4.182, 6.254, 7.391], [8.172, 9.27, 10.147], [9.478, 6.634, 12.646], [1.223, 8.701, 12.967]], "Te": [[5.31, 1.487, 7.354], [6.861, 10.705, 13.842], [13.201, 8.125, 10.064], [9.048, 0.954, 1.518], [0.671, 3.493, 3.535], [4.053, 13.44, 11.2], [0.18, 6.871, 4.168], [5.265, 2.822, 3.535], [5.401, 5.837, 0.469], [3.119, 7.814, 9.169], [10.829, 0.997, 7.524], [3.539, 3.841, 10.673], [2.582, 1.414, 0.414], [4.479, 12.212, 4.763], [5.212, 12.352, 1.259], [8.046, 12.119, 7.112], [0.467, 0.92, 11.058], [9.905, 10.792, 11.265]]}}, "run_times": ["melt and quench on a learned NEP in LAMMPS, and an anneal on PET-MAD-S 1.6, 6 runs (100 atoms): 775 to 858 s each on 4 vCPUs (Intel Xeon).", "r²SCAN+rVV10 relaxation in VASP, 6 runs (100 atoms): 624 to 1,291 s each on 16 vCPUs (AMD EPYC, Intel Xeon).", "r²SCAN response to a field in VASP, 4 runs (100 atoms): 1,517 to 2,953 s each on 16 vCPUs (AMD EPYC, Intel Xeon).", "r²SCAN+rVV10 force constants in VASP, 4 runs (100 atoms): 458 to 682 s each on 16 vCPUs (AMD EPYC, Intel Xeon).", "r²SCAN+rVV10 elastic constants in VASP, 6 runs (100 atoms): 732 to 1,248 s each on 16 vCPUs (AMD EPYC, Intel Xeon).", "HSE06 levels in VASP, 4 runs (100 atoms): 120 to 216 s each on 16 vCPUs (AMD EPYC, Intel Xeon).", "r²SCAN optical spectrum in VASP, 4 runs (100 atoms): 433 to 764 s each on 16 vCPUs (AMD EPYC)."]}